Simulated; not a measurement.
{"formula": "ScIr2O6", "space_group": "P-31m", "property": "Bader charges", "method": {"name": "r²SCAN, with Bader's analysis of the density", "program": "our DFT code", "known_error": "In our tests on over 100 crystals, our DFT code's and VASP's mean charges of an element differed by 0.01 e in the median, and by about 0.3 e at most, in perchlorates, where our DFT code's match a calculation with all the electrons."}, "notes": ["A Bader charge is not an oxidation state: in a salt it's usually smaller, and in an alloy it also counts how the atoms share the space.", "Our own script averages the atoms' charges, and gives any maximum of the density on a bond between two like atoms of a non-metal or metalloid to those atoms.", "Electrons between the atoms, as in an electride, count as an atom's unless the density has a maximum there.", "The values leave out spin–orbit coupling.", "The remaining notes are on the crystal's structure and ground state.", "Without a U, r²SCAN can turn an insulating oxide or halide with moments into a metal.", "The magnetic orders were compared without spin–orbit coupling, which is strong on Ir, and can change which is lowest.", "r²SCAN can give a metal moments that are too large, or that the real one lacks, and can choose the wrong order."], "caution": "The crystal's structure or ground state is in some doubt; see the notes after the results.", "values": {"mean_charges_e": {"Sc": 2.16, "Ir": 1.93, "O": -1.0}, "mean_basin_volumes_Å3": {"Sc": 8.7, "Ir": 11.6, "O": 11.7}}, "structure": {"cell": {"a": 5.08, "c": 4.562}, "sites": [["Sc", "1a", 0, 0, 0], ["Ir", "2d", "1/3", "2/3", 0.5], ["O", "6k", 0.3447, 0, 0.2642]], "relaxed_in": "r²SCAN", "starting_structure": "a calculated one from the Alexandria database"}, "ground_state": {"method": "r²SCAN", "program": "our DFT code", "energy_above_hull_meV_per_atom": 110, "magnetic_order": "antiferromagnetic"}, "notes_on_the_results": {"notes": ["The remaining notes are on the crystal's structure and ground state.", "The Ir ions lie on a symmetry axis and, by a rough count from the net moment, may have their d level partly filled. Uniform strains that split it led to no clearly lower state, but no run started from a Jahn–Teller distortion that alternates from ion to ion. So r²SCAN could have missed a gap that needs such a distortion, or an order of the orbitals or charges."]}, "run_times": {"this_property": ["Our DFT code, r²SCAN single point with Bader charges (18 atoms, 600 k-points, spin-polarised): 24 s on 16 vCPUs (AMD EPYC)."]}}